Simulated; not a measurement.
{"formula": "Na3AmF8", "space_group": "I4/mmm", "property": "electric field gradients and quadrupole couplings", "method": {"name": "r²SCAN", "program": "dft", "known_error": "In our tests on 74 crystals, none a known magnet or with a U, 83 quadrupole couplings lay typically 10% from the measured ones, but small ones can be far off, and in four salts with nearly degenerate d orbitals Fe's Mössbauer splittings were mostly 1.6 to 3 times too large."}, "notes": ["The gradients are for atoms at rest. Vzz is the tensor's principal value of largest size. A coupling is the size of eQVzz/h, for the isotope's tabulated quadrupole moment Q (Stone, IAEA, INDC(NDS)-0833, 2021). A site's number counts its element's sites in the structure's order.", "Spin–orbit coupling is left out, which can move the gradients at and beside Am. In our tests it moved some heavy elements' by next to nothing, and Bi's in Bi₂Se₃ by over half.", "The gradients are those of the magnetic state, whose order, uneven filling of the orbitals or slight distortion can give a site a gradient or an asymmetry that the structure's symmetry forbids. Where it makes a site's atoms differ, the largest is given. An NQR line leaves out the hyperfine field of that order, which would split it.", "The remaining notes are on the crystal's structure and ground state.", "Nearly all the compounds of Am from which the hull is built are copies of like elements' compounds, so a missing competing phase is likelier than usual.", "A partly filled 5f shell has several states in r²SCAN, and a calculation can end in one that is up to 0.1 eV per atom above the lowest, with another gap and another ranking of the magnetic orders. In our tests against measurement, r²SCAN bound trivalent americium too weakly, by about 0.8 eV for each Am atom, and tetravalent by 0.4. So it can make americium divalent where it really isn't.", "r²SCAN puts the filled 5f levels of americium too high and the empty ones too low, so the real gap may be much wider than r²SCAN's, as it was by 1.5 to 2 eV in our tests of three dioxides.", "r²SCAN can choose the wrong magnetic order, or give one to a crystal that really has none."], "caution": "Some of these results are doubtful; see the notes after them.", "structure": {"cell": {"a": 5.397, "c": 10.652}, "sites": [["Na", "2a", 0, 0, 0], ["Na", "4d", 0, 0.5, 0.25], ["Am", "2b", 0, 0, 0.5], ["F", "16m", 0.2336, 0.2336, 0.3831]], "relaxed_in": "r²SCAN", "starting_structure": "a calculated one, made by putting other elements into a structure from the Materials Project or the Crystallography Open Database, with its cell estimated from like compounds, by learned potentials and a fit to DFT's volumes"}, "values": {"sites": {"Na1": {"Vzz_1e21_V_per_m2": 0.41, "asymmetry": 0.02, "Vzz_axis": "along c", "isotope": "23Na", "quadrupole_coupling_size_MHz": 1.02, "highest_NQR_line_MHz": 0.512}, "Na2": {"Vzz_1e21_V_per_m2": -0.13, "asymmetry": 0.86, "Vzz_axis": "along c", "isotope": "23Na", "quadrupole_coupling_size_MHz": 0.327, "highest_NQR_line_MHz": 0.182}, "Am": {"Vzz_1e21_V_per_m2": null}, "F": {"Vzz_1e21_V_per_m2": 8.9, "asymmetry": 0.02}}}, "ground_state": {"method": "r²SCAN", "program": "dft", "energy_above_hull_meV_per_atom": 0, "magnetic_order": "ferromagnetic", "kind_of_order_is_decided_in_this_method": false}, "notes_on_the_results": {"notes": ["In 10²¹ V/m², Vzz comes out as −29.6 (asymmetry 0.01) at Am. That isn't given as a value, since the f shell may be partly filled, and this calculation can't be relied on for which of its orbitals are filled.", "Where the asymmetry is near 1, Vzz's sign and axis say little.", "The remaining notes are on the crystal's structure and ground state.", "The ground state's moments on americium are the spins alone, without the orbital moments that spin–orbit coupling brings. The real moments on americium, and their order, may be quite different, or they may vanish.", "The magnetic order is undecided, since the lowest states are too close to rank with confidence.", "A distortion to a lower symmetry strains the crystal by up to 0.8%, which is averaged out in the structure that is given."]}, "run_times": {"this_property": ["r²SCAN single point with electric field gradients (12 atoms, 245 k-points, spin-polarised): 64 s on 4 vCPUs (Intel Xeon)."]}}